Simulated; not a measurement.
{"material": "Na(110) on B-ended TaB₂(0001) (aluminium diboride structure)", "family": "metal films on borides", "design": {"metal": "Na(110)", "substrate": "TaB2(0001):B"}, "interface": "Na(110) on B-ended TaB₂(0001) (aluminium diboride structure)", "metal_structure": "bcc", "model": "A clean film on a clean face, at 0 K. It is strained to a common cell with at least six of its atoms to a layer, and never to a smaller one or a multiple of that, even where the two lattices match, so it usually meets the face at many different sites. The work of adhesion is the work to part them, or twice the metal's surface energy if that is less. The contact angle follows from it by the Young–Dupré equation.", "method": "r²SCAN+rVV10 with PAW at 450 eV, in the DFT code. The learned potential PET-MAD searched for the face's reconstruction and the film's placing, and DFT relaxed the lowest that it found, with the ceramic's lower half held and the film's outer layers rigid. There is no dipole correction. Each material's crystal and surface energy, and an insulator's band edges, were calculated once beforehand, and aren't among this design's timed runs.", "check_against_measurements": {"summary": "The work of adhesion was compared with published wetting, mostly read at second hand (Samsonov 1973, Passerone 2006 and 2007, and others). Nearly all is of liquid drops, whose works were divided by 0.78, the median ratio of the liquids' measured tensions to the calculated surface energies. On 18 pairs, changes were 1.21 J/m² off, against 1.36 for predicting none. All 18 were calculated to wet fully, though 13 were measured at over 90°, perhaps on oxidised faces. Each value is then twice the metal's surface energy, whatever the substrate. With one disputed pair, Cu on TiB₂, the method is no better than predicting no change. The height is unchecked. Those pairs are all on TiB₂, ZrB₂ and HfB₂, so the other borides are unchecked, as are films of Sb, Bi and compounds.", "properties": {"work of adhesion": {"bar": "missed, with an error in a change of 1.21 J/m² where at most 0.45 was allowed, and 55% of signs right where 80% were needed", "least_change_taken_as_resolved": "1.3 J/m²"}}}, "caution": "Some of these results are doubtful; see the notes after them.", "work_of_adhesion_J_per_m2": 0.53, "work_to_part_J_per_m2": 1.96, "work_to_part_before_sides_relax_J_per_m2": 2.11, "work_to_part_by_PET_MAD_J_per_m2": 1.51, "given_back_as_sides_relax_J_per_m2": {"film": 0.14, "ceramic": 0.01}, "contact_angle_degrees": 0, "metal_surface_energy_J_per_m2": 0.26, "ceramic_surface_energy_mean_of_both_faces_J_per_m2": 2.98, "first_layer_above_highest_ceramic_atom_angstrom": 2.13, "first_layer_to_nearest_ceramic_atom": {"Na–B": {"least_angstrom": 2.57, "mean_angstrom": 2.63, "film_atoms": 6, "film_atoms_near_the_least": 6, "near_means_within_angstrom": 0.35}, "Na–Ta": {"least_angstrom": 3.76, "mean_angstrom": 3.83, "film_atoms": 6, "film_atoms_near_the_least": 6, "near_means_within_angstrom": 0.35}}, "in_the_top_angstrom_of_a_cell_of_the_bare_face": "2 B", "area_angstrom2": 74.2, "film_principal_strains": [0.0234, -0.0349], "angle_as_laid_between_film_shortest_in_plane_bond_and_face_shortest_repeat_degrees": 13.9, "k_mesh": [3, 3, 1], "structure_relaxed_by_PET_MAD": {"cell_angstrom": [[6.173, 5.346, 0.0], [-4.629, 8.018, 0.0], [0.0, 0.0, 30.477]], "elements": ["B", "B", "B", "B", "B", "B", "B", "B", "B", "B", "B", "B", "B", "B", "B", "B", "B", "B", "Ta", "Ta", "Ta", "Ta", "Ta", "Ta", "Ta", "Ta", "Ta", "B", "B", "B", "B", "B", "B", "B", "B", "B", "B", "B", "B", "B", "B", "B", "B", "B", "B", "Ta", "Ta", "Ta", "Ta", "Ta", "Ta", "Ta", "Ta", "Ta", "B", "B", "B", "B", "B", "B", "B", "B", "B", "B", "B", "B", "B", "B", "B", "B", "B", "B", "Ta", "Ta", "Ta", "Ta", "Ta", "Ta", "Ta", "Ta", "Ta", "Na", "Na", "Na", "Na", "Na", "Na", "Na", "Na", "Na", "Na", "Na", "Na", "Na", "Na", "Na", "Na", "Na", "Na", "Na", "Na", "Na", "Na", "Na", "Na"], "positions_angstrom": [[3.076, 8.92, 13.679], [-1.551, 6.248, 13.643], [-0.009, 8.917, 13.61], [4.637, 6.227, 13.642], [0.007, 3.554, 13.678], [1.545, 6.236, 13.68], [1.539, 11.592, 13.602], [-3.081, 8.898, 13.599], [3.098, 3.546, 13.634], [-1.547, 4.464, 13.678], [-0.006, 7.137, 13.642], [1.533, 9.818, 13.636], [0.009, 1.77, 13.644], [1.555, 4.444, 13.678], [3.087, 7.127, 13.681], [-3.091, 7.138, 13.598], [-1.538, 9.79, 13.6], [4.639, 4.447, 13.606], [-3.086, 5.34, 11.99], [-1.542, 8.014, 11.983], [-0.002, 10.69, 11.982], [-1.546, 2.674, 12.007], [-0.001, 5.343, 12.006], [1.544, 8.015, 11.999], [-0.005, 0.002, 11.983], [1.538, 2.676, 11.99], [3.081, 5.347, 11.999], [3.086, 8.909, 10.333], [-1.542, 6.235, 10.33], [0.001, 8.908, 10.327], [4.626, 6.24, 10.332], [-0.003, 3.565, 10.334], [1.542, 6.237, 10.334], [1.542, 11.583, 10.326], [-3.088, 8.911, 10.326], [3.084, 3.566, 10.33], [-1.542, 4.454, 10.333], [0.002, 7.125, 10.331], [1.544, 9.799, 10.329], [-0.003, 1.784, 10.33], [1.541, 4.456, 10.332], [3.086, 7.128, 10.334], [-3.087, 7.127, 10.326], [-1.544, 9.8, 10.326], [4.627, 4.456, 10.326], [-3.086, 5.346, 8.665], [-1.543, 8.018, 8.665], [0.0, 10.691, 8.665], [-1.543, 2.673, 8.665], [0.0, 5.346, 8.665], [1.543, 8.018, 8.665], [0.0, 0.0, 8.665], [1.543, 2.673, 8.665], [3.086, 5.346, 8.665], [3.085, 8.909, 7.003], [-1.544, 6.236, 7.003], [-0.001, 8.909, 7.003], [4.628, 6.236, 7.003], [-0.001, 3.563, 7.003], [1.542, 6.236, 7.003], [1.542, 11.582, 7.003], [-3.087, 8.909, 7.003], [3.085, 3.563, 7.003], [-1.542, 4.455, 7.002], [0.001, 7.128, 7.002], [1.544, 9.801, 7.002], [0.001, 1.782, 7.002], [1.544, 4.455, 7.002], [3.087, 7.128, 7.002], [-3.086, 7.128, 7.002], [-1.542, 9.801, 7.002], [4.63, 4.455, 7.002], [3.086, 10.691, 5.5], [-1.543, 8.018, 5.5], [-0.0, 10.691, 5.5], [4.629, 8.018, 5.5], [-0.0, 5.345, 5.5], [1.543, 8.018, 5.5], [6.172, 5.345, 5.5], [1.543, 2.673, 5.5], [3.086, 5.345, 5.5], [4.634, 7.979, 15.67], [2.904, 11.096, 15.719], [3.278, 15.635, 15.718], [6.174, 10.742, 15.67], [7.472, 13.562, 15.689], [-1.279, 13.165, 15.697], [2.32, 6.666, 18.983], [1.814, 10.166, 19.069], [1.299, 13.787, 18.813], [5.416, 9.336, 19.03], [4.885, 12.906, 18.821], [4.389, 16.529, 19.064], [3.859, 8.006, 22.0], [3.344, 11.57, 22.0], [2.83, 15.134, 22.0], [6.945, 10.679, 22.0], [6.43, 14.243, 22.0], [-0.256, 12.461, 22.0], [2.316, 6.67, 24.976], [1.801, 10.234, 24.976], [1.287, 13.797, 24.976], [5.402, 9.343, 24.976], [4.887, 12.906, 24.976], [4.373, 16.47, 24.976]]}, "structure_relaxed_by_DFT": {"cell_angstrom": [[6.173, 5.346, 0.0], [-4.629, 8.018, 0.0], [0.0, 0.0, 30.477]], "elements": ["B", "B", "B", "B", "B", "B", "B", "B", "B", "B", "B", "B", "B", "B", "B", "B", "B", "B", "Ta", "Ta", "Ta", "Ta", "Ta", "Ta", "Ta", "Ta", "Ta", "B", "B", "B", "B", "B", "B", "B", "B", "B", "B", "B", "B", "B", "B", "B", "B", "B", "B", "Ta", "Ta", "Ta", "Ta", "Ta", "Ta", "Ta", "Ta", "Ta", "B", "B", "B", "B", "B", "B", "B", "B", "B", "B", "B", "B", "B", "B", "B", "B", "B", "B", "Ta", "Ta", "Ta", "Ta", "Ta", "Ta", "Ta", "Ta", "Ta", "Na", "Na", "Na", "Na", "Na", "Na", "Na", "Na", "Na", "Na", "Na", "Na", "Na", "Na", "Na", "Na", "Na", "Na", "Na", "Na", "Na", "Na", "Na", "Na"], "positions_angstrom": [[3.076, 8.919, 13.637], [-1.551, 6.248, 13.62], [-0.007, 8.917, 13.59], [4.635, 6.226, 13.615], [0.006, 3.554, 13.635], [1.544, 6.237, 13.638], [1.54, 11.59, 13.59], [-3.082, 8.9, 13.583], [3.094, 3.547, 13.612], [-1.548, 4.465, 13.635], [-0.005, 7.139, 13.616], [1.536, 9.817, 13.612], [0.008, 1.771, 13.62], [1.554, 4.446, 13.637], [3.086, 7.128, 13.638], [-3.09, 7.138, 13.583], [-1.539, 9.793, 13.59], [4.637, 4.447, 13.59], [-3.083, 5.342, 11.948], [-1.54, 8.016, 11.945], [0.0, 10.691, 11.944], [-1.544, 2.675, 11.961], [0.002, 5.344, 11.961], [1.546, 8.017, 11.955], [-0.002, 0.003, 11.945], [1.541, 2.676, 11.948], [3.084, 5.348, 11.955], [3.089, 8.907, 10.319], [-1.539, 6.233, 10.318], [0.003, 8.907, 10.315], [4.628, 6.238, 10.319], [-0.0, 3.564, 10.32], [1.544, 6.235, 10.32], [1.544, 11.581, 10.316], [-3.086, 8.91, 10.316], [3.086, 3.565, 10.318], [-1.542, 4.454, 10.32], [0.002, 7.126, 10.319], [1.544, 9.799, 10.318], [-0.004, 1.786, 10.318], [1.54, 4.458, 10.319], [3.085, 7.129, 10.32], [-3.086, 7.128, 10.316], [-1.544, 9.801, 10.316], [4.627, 4.458, 10.315], [-3.086, 5.346, 8.665], [-1.543, 8.018, 8.665], [0.0, 10.691, 8.665], [-1.543, 2.673, 8.665], [0.0, 5.346, 8.665], [1.543, 8.018, 8.665], [0.0, 0.0, 8.665], [1.543, 2.673, 8.665], [3.086, 5.346, 8.665], [3.085, 8.909, 7.003], [-1.544, 6.236, 7.003], [-0.001, 8.909, 7.003], [4.628, 6.236, 7.003], [-0.001, 3.563, 7.003], [1.542, 6.236, 7.003], [1.542, 11.582, 7.003], [-3.087, 8.909, 7.003], [3.085, 3.563, 7.003], [-1.542, 4.455, 7.002], [0.001, 7.128, 7.002], [1.544, 9.801, 7.002], [0.001, 1.782, 7.002], [1.544, 4.455, 7.002], [3.087, 7.128, 7.002], [-3.086, 7.128, 7.002], [-1.542, 9.801, 7.002], [4.63, 4.455, 7.002], [3.086, 10.691, 5.5], [-1.543, 8.018, 5.5], [-0.0, 10.691, 5.5], [4.629, 8.018, 5.5], [-0.0, 5.345, 5.5], [1.543, 8.018, 5.5], [6.172, 5.345, 5.5], [1.543, 2.673, 5.5], [3.086, 5.345, 5.5], [4.616, 7.971, 15.716], [2.868, 11.219, 15.815], [3.308, 15.512, 15.813], [6.187, 10.74, 15.716], [7.413, 13.632, 15.772], [-1.238, 13.096, 15.773], [2.321, 6.664, 18.968], [1.808, 10.187, 19.08], [1.298, 13.787, 18.849], [5.415, 9.336, 19.007], [4.892, 12.902, 18.856], [4.394, 16.503, 19.08], [3.86, 8.008, 22.026], [3.346, 11.571, 22.026], [2.832, 15.135, 22.026], [6.946, 10.68, 22.026], [6.432, 14.244, 22.026], [-0.255, 12.462, 22.026], [2.317, 6.671, 25.003], [1.803, 10.235, 25.003], [1.288, 13.799, 25.003], [5.403, 9.344, 25.003], [4.889, 12.908, 25.003], [4.375, 16.471, 25.003]]}, "work_of_adhesion_is_capped": "The calculated work to part is larger than the metal's own work of cohesion, so the work of adhesion is the latter. The work to part is the interface's, and a margin of under about 0.1 J/m² doesn't settle which would break first.", "notes_on_the_results": {"warnings": ["The first layer's atoms have moved sideways against one another by 0.9 Å in rms, so that layer has turned or rearranged under the rest of the film, and the results are for that structure. In PET-MAD this placing takes 1.51 J/m² to part, against a median of 1.50 for all 16."]}, "run_times": ["search of a film's placings with PET-MAD (105 atoms): 62 s on 16 vCPUs (AMD EPYC).", "r²SCAN+rVV10 relaxation of a slab, 5 runs (24 to 105 atoms): 18 to 196 s each on 16 vCPUs (Intel Xeon)."]}